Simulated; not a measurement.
{"material": "Cmcm NiB(010) on I4₁md NbP(001)", "family": "joints between two conductors", "design": {"substrate": "NbP", "film": "NiB", "fit": 1}, "method": "One abrupt interface between two stoichiometric slabs in vacuum, at 0 K, with the film strained to the substrate. Indices are on the axes of each space group's standard setting. Each crystal was relaxed beforehand in r²SCAN+rVV10 in VASP. The learned potential PET-MAD ranked its faces and endings, and with D3 chose the arrangement, and but for magnetic metals and some other magnets set the film's thinning and inner displacements and each slab's far face, which DFT holds as they are. On earlier builds of our DFT code (PAW, 480 eV, dipole correction), r²SCAN+rVV10 first relaxed up to 6 Å on each side of the interface, and the same atoms of each slab alone, for up to three pairs of endings. The reported pair is the one that then had the highest work of separation less the cost of its two cuts, which is the potential's less what the bare slabs gain in DFT. The (001) of NbP is cut with its metal outermost. Wherever its bare slab's outer plane isn't yet wholly of P, the method starts that slab again with its outer bilayer slid and turned over, so that each Nb lies over an atom of P in the next bilayer, and each P over one of Nb. The film is then joined to the substrate again. PET-MAD, with D3, tries 48 placings of the two relaxed slabs as rigid bodies, and r²SCAN+rVV10 relaxes the best. That cell ends 0.41 J/m² above the first, so the first is reported. In the reported joined cell, NbP's outer plane is still wholly of Nb. The other bare slab is the search's own, and may not be its lowest.", "check_against_measurements": {"summary": "The works were compared with published values for 30 pairs. The 6 pairs of solid elements, whose values rest on estimated surface energies, were 0.27 J/m² off (root mean square), but the 24 of a metal on a carbide, nitride or boride, mostly measured as liquid drops and then raised by 28% (the median by which the solid metals' calculated surface energies exceed their liquids' measured surface tensions), were 1.3 J/m² too high on average, and their differences hardly beat predicting none (1.15 against 1.26 J/m²). The work functions of 41 faces, nearly all of elements, were 0.31 eV off, and 0.11 eV too low on average. Works between other compounds, and the distance, are unchecked. About a fifth of the library was added after this comparison: most of its magnets, ordered alloys and semimetals, every crystal of over 24 atoms, and those with Pr, Nd or a noble gas.", "properties": {"work of separation": {"bar": "missed, with an error in a change of 1.18 J/m², against a bar of 0.45 and 1.44 for predicting no change", "least_change_taken_as_resolved": "1.45 J/m²"}, "contact potential": {"bar": "missed, with an error in a change of 0.41 eV, against a bar of 0.30 and 0.82 for predicting no change", "least_change_taken_as_resolved": "0.45 eV"}}}, "warnings": ["Nothing tests how far the two crystals would react in time, or whether this interface could be grown. Other faces, endings or oxygen contents can give very different values."], "caution": "Some of these results are doubtful; see the notes after them.", "substrate": {"formula": "NbP", "space_group": "I4_1md", "lattice_lengths_A": [3.334, 3.334, 11.399], "face": "(001)", "cells_in_the_ending": 1, "outer_planes_before_relaxing": "Nb, P at 0.9 Å, Nb at 2.8 Å", "on_the_relaxed_bare_face": "each element's outermost atom lies at a depth of 0.0 Å for P and 0.9 Å for Nb", "bare_work_function_eV": 4.58}, "film": {"formula": "NiB", "space_group": "Cmcm", "lattice_lengths_A": [2.908, 7.304, 2.959], "face": "(010)", "cells_in_the_ending": 1, "outer_planes_before_relaxing": "Ni, B at 0.6 Å, B at 1.6 Å, Ni at 2.1 Å", "on_the_relaxed_bare_face": "each element's outermost atom lies at a depth of 0.0 Å for Ni and 0.4 Å for B", "note": "The lattice lengths are the unstrained crystal's, and the bare levels the strained film's.", "bare_work_function_eV": 5.11}, "fit": "5 cells of NiB(010) on 4 of NbP(001), with [10-2] along [010], in 44.5 Å² and 100 atoms; the film is strained by +2.6% and +0.8% in the plane and −1.1% along its normal", "values": {"work_of_separation_J_per_m2": 2.25, "shortest_distance_across_A": 2.41, "contact_potential_eV": 0.53}, "standard_errors": {}, "definitions": {"work_of_separation_J_per_m2": "The energy to part the interface into two relaxed slabs, with the film still strained.", "shortest_distance_across_A": "The shortest distance between an atom of the substrate and one of the film.", "contact_potential_eV": "The film's work function less the substrate's, on the bare faces that join."}, "search": ["the learned potential PET-MAD, with D3's dispersion, relaxed 32 placings, and has a work of separation of 4.04 J/m² for this one, against its own bare slabs", "NbP ends, before relaxing and in one cell of its face, in Nb, P at 0.9 Å, Nb at 2.8 Å", "NiB ends, before relaxing and in one cell of its face, in Ni, B at 0.6 Å, B at 1.6 Å, Ni at 2.1 Å"], "other_endings": [], "bonding": "shortest distance across 2.41 Å (Ni–Nb, the film's atom first); contacts within 1.17 times their covalent radii and 0.7 Å of both atoms' shortest: Ni–Nb 22.5 per nm² at 2.41–3.17 Å, B–Nb 9.0 per nm² at 2.55–2.65 Å", "structure": {"cell_A": [[6.669, 0.0, 0.0], [0.0, 6.669, 0.0], [0.0, 0.0, 38.4]], "symbols": "P Nb P Nb P Nb P Nb P Nb P Nb P Nb P Nb P Nb P Nb P Nb P Nb P Nb P Nb P Nb P Nb P Nb P Nb P Nb P Nb Ni B B Ni Ni B B Ni Ni B B Ni Ni B B Ni Ni B B Ni Ni B B Ni Ni B B Ni Ni B B Ni Ni B B Ni Ni B B Ni Ni B B Ni Ni B B Ni Ni B B Ni Ni B B Ni Ni B B Ni", "substrate_atoms": 40, "positions_from_the_learned_potential_A": [[1.67, 1.66, 7.52], [3.34, 3.33, 8.4], [0.0, 1.66, 10.34], [1.67, 3.33, 11.3], [0.0, 0.0, 13.19], [1.67, 1.67, 14.14], [1.66, 0.0, 16.03], [3.33, 1.66, 16.98], [1.65, 1.65, 18.88], [3.36, 3.31, 19.79], [1.67, 4.99, 7.52], [3.34, 6.66, 8.4], [0.0, 4.99, 10.34], [1.67, 6.66, 11.3], [0.0, 3.33, 13.19], [1.67, 5.0, 14.14], [1.66, 3.34, 16.04], [3.34, 5.0, 16.97], [1.68, 5.03, 18.86], [3.33, 6.63, 19.79], [5.0, 1.66, 7.52], [0.0, 3.33, 8.4], [3.34, 1.66, 10.34], [5.0, 3.33, 11.3], [3.33, 0.0, 13.19], [5.0, 1.67, 14.14], [5.0, 0.0, 16.04], [6.66, 1.67, 16.98], [5.0, 1.69, 18.87], [0.07, 3.41, 19.76], [5.0, 4.99, 7.52], [0.0, 6.66, 8.4], [3.34, 4.99, 10.34], [5.0, 6.66, 11.3], [3.33, 3.33, 13.19], [5.0, 5.0, 14.14], [4.99, 3.33, 16.04], [6.66, 5.0, 16.97], [4.98, 4.96, 18.89], [6.56, 6.67, 19.75], [0.76, 3.15, 30.88], [0.1, 1.15, 30.49], [1.43, 1.81, 29.48], [0.76, 6.48, 28.88], [1.43, 1.81, 27.4], [0.77, 6.48, 26.85], [2.1, 0.48, 25.88], [0.09, 1.13, 25.31], [0.69, 3.16, 23.84], [0.06, 1.09, 23.28], [1.39, 1.85, 22.33], [0.99, 6.6, 21.9], [4.76, 1.82, 30.88], [4.1, 6.48, 30.49], [5.43, 0.48, 29.48], [4.76, 5.15, 28.88], [5.43, 0.48, 27.4], [4.77, 5.15, 26.85], [6.1, 5.81, 25.85], [4.13, 6.47, 25.3], [4.76, 1.81, 23.86], [4.16, 6.46, 23.18], [5.46, 0.33, 22.04], [4.82, 5.03, 21.6], [2.1, 0.48, 30.88], [1.43, 5.15, 30.49], [2.77, 5.82, 29.48], [2.09, 3.81, 28.88], [2.76, 5.81, 27.4], [2.1, 3.81, 26.85], [3.43, 4.49, 25.86], [1.43, 5.15, 25.3], [2.16, 0.49, 23.9], [1.45, 5.13, 23.23], [2.84, 5.82, 22.16], [1.99, 3.73, 21.85], [6.1, 5.82, 30.88], [5.43, 3.81, 30.49], [0.1, 4.48, 29.48], [6.1, 2.48, 28.88], [0.09, 4.48, 27.4], [6.1, 2.48, 26.85], [0.75, 3.15, 25.87], [5.42, 3.83, 25.3], [6.11, 5.77, 23.76], [5.42, 3.8, 23.2], [0.1, 4.44, 22.11], [5.97, 2.3, 21.83], [3.43, 4.48, 30.88], [2.77, 2.48, 30.49], [4.1, 3.15, 29.48], [3.43, 1.15, 28.88], [4.09, 3.15, 27.4], [3.43, 1.15, 26.85], [4.77, 1.81, 25.87], [2.76, 2.5, 25.34], [3.44, 4.52, 23.79], [2.73, 2.55, 23.34], [4.03, 3.17, 22.21], [3.37, 1.27, 21.91]], "relaxed_positions_A": [[1.67, 1.66, 7.52], [3.34, 3.33, 8.4], [0.0, 1.66, 10.34], [1.67, 3.33, 11.3], [0.0, 0.0, 13.19], [1.67, 1.67, 14.14], [1.67, -0.0, 16.03], [3.34, 1.65, 16.99], [1.66, 1.61, 18.92], [3.38, 3.24, 19.84], [1.67, 4.99, 7.52], [3.34, 6.66, 8.4], [0.0, 4.99, 10.34], [1.67, 6.66, 11.3], [0.0, 3.33, 13.19], [1.67, 5.0, 14.14], [1.67, 3.33, 16.04], [3.34, 4.99, 16.97], [1.7, 5.0, 18.89], [3.36, 6.62, 19.83], [5.0, 1.66, 7.52], [0.0, 3.33, 8.4], [3.34, 1.66, 10.34], [5.0, 3.33, 11.3], [3.33, 0.0, 13.19], [5.0, 1.67, 14.14], [5.01, -0.0, 16.04], [6.68, 1.66, 16.99], [5.03, 1.65, 18.88], [0.08, 3.41, 19.8], [5.0, 4.99, 7.52], [0.0, 6.66, 8.4], [3.34, 4.99, 10.34], [5.0, 6.66, 11.3], [3.33, 3.33, 13.19], [5.0, 5.0, 14.14], [5.01, 3.33, 16.03], [6.67, 4.99, 16.97], [4.98, 4.93, 18.88], [6.57, 6.6, 19.81], [0.73, 3.18, 30.98], [0.07, 1.18, 30.59], [1.4, 1.85, 29.58], [0.73, 6.52, 28.98], [1.4, 1.85, 27.5], [0.74, 6.52, 26.95], [2.07, 0.51, 25.98], [0.06, 1.17, 25.39], [0.69, 3.18, 23.92], [0.04, 1.17, 23.34], [1.35, 1.95, 22.29], [0.94, 6.65, 21.98], [4.74, 1.85, 30.98], [4.07, 6.52, 30.59], [5.4, 0.52, 29.58], [4.73, 5.18, 28.98], [5.4, 0.51, 27.5], [4.74, 5.18, 26.95], [6.07, 5.84, 25.95], [4.1, 6.51, 25.38], [4.74, 1.83, 23.94], [4.13, 6.49, 23.27], [5.42, 0.37, 22.14], [4.79, 5.04, 21.69], [2.07, 0.52, 30.98], [1.4, 5.18, 30.59], [2.74, 5.85, 29.58], [2.07, 3.85, 28.98], [2.73, 5.85, 27.5], [2.07, 3.85, 26.95], [3.4, 4.52, 25.95], [1.4, 5.19, 25.39], [2.11, 0.55, 23.98], [1.42, 5.19, 23.33], [2.81, 5.87, 22.28], [2.0, 3.86, 21.9], [6.07, 5.85, 30.98], [5.4, 3.85, 30.59], [0.07, 4.52, 29.58], [6.07, 2.52, 28.98], [0.06, 4.52, 27.5], [6.07, 2.51, 26.95], [0.73, 3.19, 25.97], [5.39, 3.85, 25.38], [6.08, 5.82, 23.86], [5.4, 3.83, 23.3], [0.08, 4.49, 22.22], [5.9, 2.35, 21.88], [3.4, 4.52, 30.98], [2.74, 2.52, 30.59], [4.07, 3.18, 29.58], [3.4, 1.18, 28.98], [4.07, 3.18, 27.5], [3.4, 1.18, 26.95], [4.74, 1.84, 25.97], [2.73, 2.53, 25.41], [3.41, 4.54, 23.89], [2.69, 2.58, 23.39], [4.0, 3.18, 22.31], [3.35, 1.27, 21.96]], "largest_force_eV_per_A": 0.056}, "notes_on_the_results": {"warnings": ["Alone, the slab of NbP has rearranged, moving an atom of Nb by 2.0 Å. Its bare levels are that slab's, and the work is measured against it.", "The new slab is one more start, and not a search of the face's reconstructions, and the second joined cell is one more placing. A lower joined cell would have a higher work, and could have another line-up and dipole. The comparison with measurements had each search's own bare slabs and joined cell, so it doesn't test a work that is found this way."]}, "run_times": ["structure search with the learned potential PET-MAD and D3 (100 atoms): 149 s on 16 vCPUs (AMD EPYC).", "r²SCAN+rVV10 relaxation of a slab in our DFT code, 3 runs (40 to 100 atoms): 59 to 293 s each on 16 vCPUs (AMD EPYC).", "r²SCAN+rVV10 single point of a slab in our DFT code, 3 runs (40 to 100 atoms): 28 to 188 s each on 16 vCPUs (AMD EPYC).", "r²SCAN+rVV10 single point of a slab in our DFT code, 2 runs (100 atoms): 162 to 184 s each on 16 vCPUs (AMD EPYC, Intel Xeon).", "r²SCAN+rVV10 single point of a slab in our DFT code, 3 runs (40 to 60 atoms): 63 to 69 s each on 8 vCPUs (AMD EPYC).", "r²SCAN+rVV10 relaxation of a slab in our DFT code (40 atoms): 125 s on 8 vCPUs (Intel Xeon).", "search of a film's placings with the learned potential PET-MAD and D3 (100 atoms): 55 s on 16 vCPUs (Intel Xeon).", "r²SCAN+rVV10 relaxation of a slab in our DFT code (100 atoms): 370 s on 16 vCPUs (Intel Xeon)."]}